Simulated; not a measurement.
{"material": "Cu(111) on Al₂O₃(100) (β-gallia structure)", "family": "metal films on oxides and halides", "design": {"metal": "Cu(111)", "substrate": "theta-Al2O3(100)"}, "interface": "Cu(111) on Al₂O₃(100) (β-gallia structure)", "metal_structure": "fcc", "model": "A clean film on a clean face, at 0 K. It is strained to a common cell with at least six of its atoms to a layer, and never to a smaller one or a multiple of that, even where the two lattices match, so it usually meets the face at many different sites. The work of adhesion is the work to part them, or twice the metal's surface energy if that is less. The contact angle follows from it by the Young–Dupré equation.", "method": "r²SCAN+rVV10 with PAW at 450 eV, in the DFT code. The learned potential PET-MAD searched for the face's reconstruction and the film's placing, and DFT relaxed the lowest that it found, with the ceramic's lower half held and the film's outer layers rigid. There is no dipole correction. Each material's crystal and surface energy, and an insulator's band edges, were calculated once beforehand, and aren't among this design's timed runs.", "check_against_measurements": {"summary": "The work of adhesion was compared with published wetting, mostly read at second hand (Harding 1970, Ogino 1973, Li 1992, Gladkikh 2015, and others). Nearly all is of liquid drops, whose works were divided by 0.78, the median ratio of the liquids' measured tensions to the calculated surface energies. On 46 pairs, changes were 0.73 J/m² off, against 0.84 for predicting none, but changes of substrate alone were no better than predicting none, and Fe, Co and Ni on silica came out about 1 J/m² too low. So the least change is supported only for a change of metal. A single contact angle, fitted to all pairs, does better, at 0.60. Pairs that reacted in the laboratory were left out, though some are allowed here, such as Ti on MgO. The angle was not scored, and the height and the barrier are unchecked. Three pairs that were found later, on Y₂O₃ and BaTiO₃, were missed by 0.4 to 0.6 J/m², and leave those figures nearly as they are. Only 16 of the listed crystals were compared, so the rest are unchecked, as are films of Sb, Bi and compounds.", "properties": {"work of adhesion": {"bar": "missed, with an error in a change of 0.73 J/m² where at most 0.45 was allowed, and 73% of signs right where 80% were needed", "least_change_taken_as_resolved": "0.8 J/m²"}}, "failed": {"a work of adhesion's change between two substrates": "an error in a change of 0.68 J/m², against a bar of 0.45 and 0.60 for predicting no change"}}, "work_of_adhesion_J_per_m2": 0.55, "work_to_part_J_per_m2": 0.55, "work_to_part_before_sides_relax_J_per_m2": 0.59, "work_to_part_by_PET_MAD_J_per_m2": 0.2, "given_back_as_sides_relax_J_per_m2": {"film": 0.01, "ceramic": 0.03}, "contact_angle_degrees": 135, "metal_surface_energy_J_per_m2": 1.85, "ceramic_surface_energy_mean_of_both_faces_J_per_m2": 1.01, "first_layer_above_highest_ceramic_atom_angstrom": 2.65, "first_layer_to_nearest_ceramic_atom": {"Cu–O": {"least_angstrom": 2.58, "mean_angstrom": 2.92, "film_atoms": 12, "film_atoms_near_the_least": 4, "near_means_within_angstrom": 0.35}, "Cu–Al": {"least_angstrom": 3.0, "mean_angstrom": 3.32, "film_atoms": 12, "film_atoms_near_the_least": 6, "near_means_within_angstrom": 0.35}}, "in_the_top_angstrom_of_a_cell_of_the_bare_face": "2 O and 2 Al", "area_angstrom2": 65.2, "film_principal_strains": [0.0601, -0.0665], "angle_as_laid_between_film_shortest_in_plane_bond_and_face_shortest_repeat_degrees": 21.1, "k_mesh": [4, 3, 1], "electron_barrier_with_HSE06_edges_eV": 2.88, "ceramic_HSE06_gap_on_its_mesh_eV": 6.62, "barrier_range_over_the_middle_atoms_eV": 0.23, "barrier_definition": "The bulk's HSE06 conduction edge, lined up on the electrostatic potential at the slab's middle atoms, less the slab's r²SCAN+rVV10 Fermi level. The range is the span of those atoms' line-ups. That span is between single sites of a thin, relaxed slab, and isn't the mean's error. In 173 test designs the innermost atoms alone moved the mean by at most about 0.25 eV.", "bulk_HSE06_and_r2SCAN_edges_seconds_on_16_CPUs": 48, "crystals": ["Al₂O₃ is indexed in C2/m, with a = 11.780 Å, b = 2.905 Å, c = 5.611 Å, β = 104.1°, as DFT relaxed it. It started from the Crystallography Open Database's entry 1200005, which PET-MAD relaxed first."], "structure_relaxed_by_PET_MAD": {"cell_angstrom": [[2.905, 5.611, 0.0], [-8.714, 5.611, 0.0], [0.0, 0.0, 29.409]], "elements": ["O", "O", "O", "O", "O", "O", "O", "O", "Al", "Al", "Al", "Al", "Al", "Al", "Al", "Al", "O", "O", "O", "O", "O", "O", "O", "O", "Al", "Al", "Al", "Al", "Al", "Al", "Al", "Al", "O", "O", "O", "O", "O", "O", "O", "O", "O", "O", "O", "O", "O", "O", "O", "O", "Al", "Al", "Al", "Al", "Al", "Al", "Al", "Al", "O", "O", "O", "O", "O", "O", "O", "O", "Al", "Al", "Al", "Al", "Al", "Al", "Al", "Al", "O", "O", "O", "O", "O", "O", "O", "O", "Cu", "Cu", "Cu", "Cu", "Cu", "Cu", "Cu", "Cu", "Cu", "Cu", "Cu", "Cu", "Cu", "Cu", "Cu", "Cu", "Cu", "Cu", "Cu", "Cu", "Cu", "Cu", "Cu", "Cu", "Cu", "Cu", "Cu", "Cu", "Cu", "Cu", "Cu", "Cu", "Cu", "Cu", "Cu", "Cu", "Cu", "Cu", "Cu", "Cu", "Cu", "Cu", "Cu", "Cu", "Cu", "Cu", "Cu", "Cu"], "positions_angstrom": [[-5.81, 8.298, 5.5], [-2.905, 8.298, 5.5], [0.0, 2.686, 5.5], [-2.905, 2.686, 5.5], [-5.81, 5.85, 5.529], [-2.905, 5.85, 5.529], [0.0, 0.238, 5.529], [0.0, 5.85, 5.529], [-4.357, 7.078, 5.748], [-1.452, 7.078, 5.748], [-7.262, 7.078, 5.748], [-1.452, 1.467, 5.748], [-5.81, 9.872, 6.349], [-5.81, 4.261, 6.349], [-0.0, 4.261, 6.349], [-2.905, 4.261, 6.349], [-4.357, 9.852, 7.364], [-4.357, 4.24, 7.364], [1.452, 4.24, 7.364], [-1.453, 4.24, 7.364], [-4.357, 7.108, 7.562], [-1.453, 7.108, 7.562], [-7.262, 7.108, 7.562], [-1.453, 1.496, 7.562], [-5.81, 7.07, 8.522], [-2.905, 7.07, 8.522], [-0.0, 1.459, 8.522], [-0.0, 7.07, 8.522], [-4.357, 9.95, 9.262], [-4.357, 4.338, 9.262], [1.452, 4.338, 9.262], [-1.452, 4.338, 9.262], [-5.81, 11.127, 9.298], [-5.81, 5.516, 9.298], [0.0, 5.516, 9.298], [-2.905, 5.516, 9.298], [-5.81, 8.594, 9.436], [-2.905, 8.594, 9.436], [0.0, 2.982, 9.436], [-2.905, 2.982, 9.436], [-4.354, 9.777, 11.208], [-4.36, 4.167, 11.207], [1.455, 4.164, 11.206], [-1.456, 4.166, 11.207], [-4.356, 7.262, 11.329], [-1.455, 7.264, 11.33], [-7.256, 7.26, 11.33], [-1.45, 1.652, 11.331], [-5.807, 8.435, 11.365], [-2.904, 8.436, 11.365], [0.003, 2.823, 11.364], [-2.904, 2.824, 11.364], [-4.356, 5.702, 12.103], [-1.456, 5.703, 12.103], [-7.253, 5.701, 12.107], [1.459, 5.701, 12.102], [-5.802, 5.665, 13.101], [-2.91, 5.672, 13.096], [0.008, 0.046, 13.089], [0.0, 5.667, 13.079], [-5.802, 8.523, 13.278], [-2.905, 8.534, 13.279], [0.004, 2.916, 13.269], [-2.911, 2.928, 13.272], [-4.355, 8.502, 14.269], [-4.357, 2.901, 14.267], [1.454, 2.891, 14.26], [-1.452, 2.895, 14.252], [-5.811, 5.693, 14.932], [-2.893, 5.693, 14.928], [-0.003, 0.08, 14.92], [0.003, 5.692, 14.904], [-4.352, 6.936, 15.143], [-1.451, 6.933, 15.096], [-7.261, 6.92, 15.098], [-1.454, 1.316, 15.08], [-4.348, 10.055, 15.16], [-4.359, 4.464, 15.161], [1.454, 4.459, 15.117], [-1.448, 4.461, 15.114], [-2.356, 3.371, 17.793], [0.292, 6.644, 17.811], [0.048, 4.307, 17.785], [-4.539, 4.746, 17.662], [-1.883, 8.022, 17.755], [-2.128, 5.702, 17.806], [-6.75, 6.195, 17.771], [-4.095, 9.474, 17.651], [-4.321, 7.103, 17.632], [-8.918, 7.574, 17.796], [-6.265, 10.858, 17.827], [-6.496, 8.524, 17.791], [-1.363, 4.448, 19.825], [-1.608, 2.112, 19.825], [1.049, 5.38, 19.835], [-3.568, 5.852, 19.776], [-3.796, 3.516, 19.789], [-1.133, 6.792, 19.826], [-5.7, 7.246, 19.783], [-5.951, 4.905, 19.754], [-3.316, 8.187, 19.742], [-7.89, 8.652, 19.813], [-8.137, 6.315, 19.828], [-5.449, 9.584, 19.797], [-0.35, 5.524, 21.853], [-0.592, 3.186, 21.853], [-0.834, 0.848, 21.853], [-2.528, 6.927, 21.853], [-2.77, 4.589, 21.853], [-3.012, 2.251, 21.853], [-4.707, 8.33, 21.853], [-4.949, 5.992, 21.853], [-5.191, 3.653, 21.853], [-6.885, 9.732, 21.853], [-7.128, 7.394, 21.853], [-7.37, 5.056, 21.853], [-2.125, 3.342, 23.909], [0.538, 6.615, 23.909], [0.296, 4.277, 23.909], [-4.303, 4.744, 23.909], [-1.641, 8.018, 23.909], [-1.883, 5.68, 23.909], [-6.482, 6.147, 23.909], [-3.819, 9.421, 23.909], [-4.061, 7.083, 23.909], [-8.661, 7.55, 23.909], [-5.998, 10.824, 23.909], [-6.24, 8.485, 23.909]]}, "structure_relaxed_by_DFT": {"cell_angstrom": [[2.905, 5.611, 0.0], [-8.714, 5.611, 0.0], [0.0, 0.0, 29.409]], "elements": ["O", "O", "O", "O", "O", "O", "O", "O", "Al", "Al", "Al", "Al", "Al", "Al", "Al", "Al", "O", "O", "O", "O", "O", "O", "O", "O", "Al", "Al", "Al", "Al", "Al", "Al", "Al", "Al", "O", "O", "O", "O", "O", "O", "O", "O", "O", "O", "O", "O", "O", "O", "O", "O", "Al", "Al", "Al", "Al", "Al", "Al", "Al", "Al", "O", "O", "O", "O", "O", "O", "O", "O", "Al", "Al", "Al", "Al", "Al", "Al", "Al", "Al", "O", "O", "O", "O", "O", "O", "O", "O", "Cu", "Cu", "Cu", "Cu", "Cu", "Cu", "Cu", "Cu", "Cu", "Cu", "Cu", "Cu", "Cu", "Cu", "Cu", "Cu", "Cu", "Cu", "Cu", "Cu", "Cu", "Cu", "Cu", "Cu", "Cu", "Cu", "Cu", "Cu", "Cu", "Cu", "Cu", "Cu", "Cu", "Cu", "Cu", "Cu", "Cu", "Cu", "Cu", "Cu", "Cu", "Cu", "Cu", "Cu", "Cu", "Cu", "Cu", "Cu"], "positions_angstrom": [[-5.81, 8.298, 5.5], [-2.905, 8.298, 5.5], [0.0, 2.686, 5.5], [-2.905, 2.686, 5.5], [-5.81, 5.85, 5.529], [-2.905, 5.85, 5.529], [0.0, 0.238, 5.529], [0.0, 5.85, 5.529], [-4.357, 7.078, 5.748], [-1.452, 7.078, 5.748], [-7.262, 7.078, 5.748], [-1.452, 1.467, 5.748], [-5.81, 9.872, 6.349], [-5.81, 4.261, 6.349], [-0.0, 4.261, 6.349], [-2.905, 4.261, 6.349], [-4.357, 9.852, 7.364], [-4.357, 4.24, 7.364], [1.452, 4.24, 7.364], [-1.453, 4.24, 7.364], [-4.357, 7.108, 7.562], [-1.453, 7.108, 7.562], [-7.262, 7.108, 7.562], [-1.453, 1.496, 7.562], [-5.81, 7.07, 8.522], [-2.905, 7.07, 8.522], [-0.0, 1.459, 8.522], [-0.0, 7.07, 8.522], [-4.357, 9.95, 9.262], [-4.357, 4.338, 9.262], [1.452, 4.338, 9.262], [-1.452, 4.338, 9.262], [-5.81, 11.127, 9.298], [-5.81, 5.516, 9.298], [0.0, 5.516, 9.298], [-2.905, 5.516, 9.298], [-5.81, 8.594, 9.436], [-2.905, 8.594, 9.436], [0.0, 2.982, 9.436], [-2.905, 2.982, 9.436], [-4.356, 9.776, 11.194], [-4.358, 4.164, 11.193], [1.453, 4.164, 11.195], [-1.454, 4.165, 11.195], [-4.358, 7.258, 11.308], [-1.454, 7.258, 11.31], [-7.26, 7.257, 11.31], [-1.452, 1.646, 11.312], [-5.809, 8.431, 11.373], [-2.905, 8.43, 11.373], [0.0, 2.819, 11.374], [-2.906, 2.818, 11.374], [-4.359, 5.702, 12.096], [-1.456, 5.702, 12.102], [-7.26, 5.702, 12.1], [1.453, 5.701, 12.103], [-5.806, 5.665, 13.075], [-2.912, 5.672, 13.074], [0.004, 0.049, 13.072], [-0.002, 5.668, 13.071], [-5.806, 8.522, 13.255], [-2.906, 8.529, 13.256], [0.002, 2.914, 13.251], [-2.91, 2.923, 13.253], [-4.357, 8.505, 14.255], [-4.358, 2.9, 14.254], [1.453, 2.893, 14.25], [-1.453, 2.897, 14.247], [-5.812, 5.692, 14.908], [-2.901, 5.696, 14.908], [-0.003, 0.081, 14.906], [0.0, 5.693, 14.906], [-4.358, 6.932, 15.1], [-1.457, 6.933, 15.073], [-7.258, 6.92, 15.068], [-1.453, 1.316, 15.062], [-4.352, 10.064, 15.119], [-4.362, 4.468, 15.119], [1.455, 4.462, 15.094], [-1.456, 4.466, 15.092], [-2.371, 3.363, 17.795], [0.284, 6.636, 17.809], [0.038, 4.298, 17.791], [-4.553, 4.749, 17.694], [-1.893, 8.019, 17.761], [-2.13, 5.694, 17.813], [-6.766, 6.179, 17.776], [-4.093, 9.456, 17.697], [-4.325, 7.095, 17.67], [-8.925, 7.563, 17.789], [-6.28, 10.844, 17.829], [-6.502, 8.509, 17.792], [-1.369, 4.445, 19.826], [-1.61, 2.11, 19.82], [1.041, 5.379, 19.836], [-3.566, 5.848, 19.784], [-3.798, 3.512, 19.79], [-1.134, 6.788, 19.825], [-5.712, 7.243, 19.786], [-5.961, 4.904, 19.771], [-3.319, 8.183, 19.76], [-7.902, 8.65, 19.81], [-8.146, 6.312, 19.823], [-5.468, 9.581, 19.802], [-0.342, 5.529, 21.846], [-0.584, 3.191, 21.846], [-0.826, 0.853, 21.846], [-2.521, 6.932, 21.846], [-2.763, 4.594, 21.846], [-3.005, 2.256, 21.846], [-4.699, 8.335, 21.846], [-4.941, 5.997, 21.846], [-5.184, 3.659, 21.846], [-6.878, 9.738, 21.846], [-7.12, 7.4, 21.846], [-7.362, 5.061, 21.846], [-2.117, 3.347, 23.902], [0.546, 6.62, 23.902], [0.303, 4.282, 23.902], [-4.296, 4.75, 23.902], [-1.633, 8.023, 23.902], [-1.875, 5.685, 23.902], [-6.474, 6.152, 23.902], [-3.812, 9.426, 23.902], [-4.054, 7.088, 23.902], [-8.653, 7.555, 23.902], [-5.99, 10.829, 23.902], [-6.232, 8.491, 23.902]]}, "run_times": ["search of a film's placings with PET-MAD (128 atoms): 84 s on 16 vCPUs (AMD EPYC).", "r²SCAN+rVV10 relaxation of a slab, 5 runs (48 to 128 atoms): 84 to 943 s each on 16 vCPUs (AMD EPYC).", "r²SCAN+rVV10 levels of a slab (128 atoms): 85 s on 16 vCPUs (Intel Xeon)."]}